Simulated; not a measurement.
{"formula": "NiPdS4", "space_group": "C2/c", "property": "relaxed structure and formation energy", "method": {"name": "r²SCAN+rVV10", "program": "dft", "known_error": "On layered crystals in our tests, it missed measured formation enthalpies by 0.08 eV per atom and volumes by 1.9% on average. Its competing phases and elements may have used any of our builds. Put on one zero, their energies agreed within 0.13 meV per atom in nine of ten, but about one magnetic run in fifty ended in another state."}, "notes": ["The hull is built from a list of measured and predicted phases of these elements, in the same method. Most of those were relaxed by a learned potential and then loosely by DFT, which in a few left the potential's cell as it was.", "In our tests the cohesive energies of 22 transition metals missed by 0.4 eV per atom on average, and a compound carries its elements' errors in proportion.", "A label such as S1 counts that element's sites, in the structure's order.", "Our list of phases has no other structure of this formula, so none was compared."], "caution": "Some of these results are doubtful; see the notes after them.", "structure": {"cell": {"a": 12.262, "b": 7.269, "c": 5.463, "beta": 115.7}, "sites": [["Ni", "4c", 0.25, 0.25, 0], ["Pd", "4e", 0, 0.2788, 0.25], ["S", "8f", 0.0696, 0.1884, 0.9457], ["S", "8f", 0.197, 0.3299, 0.5705]], "relaxed_in": "r²SCAN+rVV10", "before_relaxation": {"source": "a calculated one from the Alexandria database", "space_group": "C2/c", "cell": {"a": 12.274, "b": 9.09, "c": 5.493, "beta": 115.61}, "sites": [["Ni", "4c", 0.25, 0.25, 0], ["Pd", "4e", 0, 0.2447, 0.25], ["S", "8f", 0.0724, 0.1786, 0.9452], ["S", "8f", 0.1919, 0.305, 0.569]]}}, "values": {"formation_energy_eV_per_atom": -0.263, "energy_above_hull_meV_per_atom": 138, "cohesive_energy_eV_per_atom": 3.87, "band_gap_eV": 0.0, "states_at_fermi_level_per_eV_per_atom": 0.07, "unenhanced_sommerfeld_coefficient_mJ_per_K2_per_mol_of_atoms": 0.16, "density_g_per_cm3": 4.44, "volume_Å3_per_atom": 18.28, "magnetic_order": "none", "dimensions_of_bonding": 2, "is_polar": false, "nearest_neighbours_Å": {"S–S": 2.08, "Ni–S": 2.15, "Pd–S": 2.27}, "neighbours": {"Ni": "4 S (2 at 2.15 and 2 at 2.22 Å) [NiS₄ square, angles 84 to 96°]", "Pd": "4 S (2 at 2.27 and 2 at 2.32 Å) [PdS₄, with angles of 90, 95, 146 and 162°]", "S1": "1 S at 2.08 Å, 1 Ni at 2.15 Å and 1 Pd at 2.27 Å", "S2": "1 S at 2.12 Å, 1 Ni at 2.22 Å and 1 Pd at 2.32 Å"}, "shortest_distances_of_other_pairs_Å": {"Ni–Pd": 3.86}, "lowest_mixture_of_other_formulas": [{"formula": "NiS2", "space_group": "Pa-3", "share_of_atoms": 0.5, "formation_energy_eV_per_atom": -0.46, "structure_is_from": "the Materials Project"}, {"formula": "PdS2", "space_group": "Pbca", "share_of_atoms": 0.5, "formation_energy_eV_per_atom": -0.343, "structure_is_from": "the Materials Project"}], "energy_above_that_mixture_meV_per_atom": 138}, "notes_on_the_results": {"notes": ["DFT reaches this structure both by itself and after a learned potential has taken the relaxation's first steps. No distortion of lower symmetry was looked for, except any that an order of spins or orbitals brings, so the crystal may be unstable against one.", "The states at the Fermi level are averaged over about 0.1 eV. Its bands overlap so little that this average may be what gives it most of them, so they and the Sommerfeld coefficient are only rough.", "The crystal's relaxation moved far from the starting structure.", "Through its 4 S, Ni shares corners with 4 Pd. Through its 4 S, Pd shares corners with 4 Ni.", "The strongest bonds, judged by their lengths, form layers, and the shortest contact between those is Ni–S at 3.18 Å.", "The formation energy is relative to ferromagnetic fcc Ni, fcc Pd (ferromagnetic in r²SCAN+rVV10, unlike the real metal; the moments lower that metal by about 10 meV per Pd atom) and orthorhombic S₈.", "No lower state came from starting with parallel or opposed spins.", "It has no gap, as the valence and conduction bands overlap, by at least 0.11 eV.", "Its bands, in r²SCAN+rVV10, touch or overlap only slightly, and that functional can close a real gap."]}, "run_times": {"relaxation_and_ground_state": ["The learned potential PET-OMat, first guess at the structure, which DFT may not use (12 atoms): 9 s on 4 vCPUs (AMD EPYC).", "r²SCAN+rVV10 single point, 2 runs (12 atoms, 36 k-points, spin-polarised): 16 to 22 s each on 4 vCPUs (AMD EPYC).", "r²SCAN+rVV10 single point, 13 runs: from 6 s (12 atoms, 150 k-points, light settings) to 31 s (24 atoms, 90 k-points, spin-polarised, light settings) on 16 vCPUs (AMD EPYC), summing to 2.8 min.", "r²SCAN+rVV10 relaxation, 5 runs (12 atoms): from 6 s (50 k-points, 3 steps) to 20 s (36 k-points, 9 steps) on 16 vCPUs (AMD EPYC), summing to 71 s.", "r²SCAN+rVV10 single point with band energies, 3 runs (12 atoms, 224 k-points): from 8 s (bands at 30 k-points) to 15 s (bands at 303 k-points) on 16 vCPUs (AMD EPYC), summing to 33 s.", "Together these used 76 vCPU-minutes."]}}